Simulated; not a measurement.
{"formula": "Sc2Ni3Pt3", "space_group": "Pmmm", "property": "magnetic moments under pressure", "method": {"name": "r²SCAN, from cells of slightly less and more volume with the shape and atoms relaxed, at 0 K", "program": "dft", "known_error": "In our tests of r²SCAN on three strongly magnetic metals, the net moment's fall with pressure was within 12% of the measured one in two of them, but three times too small in YFe₂, and in 29 crystals whose d ln m/d ln V was 1 or more, another meta-GGA found no magnetic order in half, and typically differed by a factor of two in the rest."}, "notes": ["The values leave out spin–orbit coupling.", "The remaining notes are on the crystal's structure and ground state.", "r²SCAN can give a metal moments that are too large, or that the real one lacks, and can choose the wrong order."], "values": {"log_moment_slope_with_log_volume": 1.23, "hydrostatic_bulk_modulus_GPa": 188}, "structure": {"cell": {"a": 3.869, "b": 3.881, "c": 7.576}, "sites": [["Sc", "2q", 0, 0, 0.2457], ["Ni", "1b", 0.5, 0, 0], ["Ni", "2t", 0.5, 0.5, 0.244], ["Pt", "1d", 0.5, 0, 0.5], ["Pt", "1e", 0, 0.5, 0], ["Pt", "1g", 0, 0.5, 0.5]], "relaxed_in": "r²SCAN", "starting_structure": "a calculated one from the Alexandria database"}, "ground_state": {"method": "r²SCAN", "program": "dft", "energy_above_hull_meV_per_atom": 9, "magnetic_order": "ferromagnetic"}, "notes_on_the_results": {"notes": ["With 2% less and more volume (steps of 0.02 in ln V), and the shape and atoms relaxed, in the same magnetic order, the pressure changes by +3.93 and −3.57 GPa, which is a bulk modulus of 188 GPa. Each 1% of volume changes a by 0.35%, b by 0.31% and c by 0.34%.", "The integral of the spin density's size, which is 0.29 μB per atom, changes by −2.41% when squeezed and by +2.51% when stretched, so d ln m/d ln V is 1.23. The net moment changes by −0.011 and +0.012 μB per formula unit.", "The remaining notes are on the crystal's structure and ground state.", "Another structure of this formula, one built by analogy with a form of Sc₂Rh₃Pt₃, in space group Pmmm too but with its atoms arranged differently, lies 6 meV per atom below the crystal."]}, "run_times": {"this_property": ["r²SCAN relaxation in a fixed cell, 6 runs (8 atoms, 800 k-points, spin-polarised): from 14 s (2 steps) to 52 s (4 steps) on 16 vCPUs, summing to 3.7 min."]}}